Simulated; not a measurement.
{"formula": "LiTlAgCl5", "space_group": "C2/c", "property": "electric field gradients and quadrupole couplings", "method": {"name": "r²SCAN+rVV10", "program": "dft", "known_error": "In our tests on 74 crystals, 83 quadrupole couplings of various elements lay typically 10% from the measured ones, and within 25% four times in five, though small ones can be far off."}, "notes": ["The gradients are for atoms at rest. Vzz is the tensor's principal value of largest size. A coupling is the size of eQVzz/h, for the isotope's tabulated quadrupole moment Q (Stone, IAEA, INDC(NDS)-0833, 2021). A site's number counts its element's sites in the structure's order.", "Spin–orbit coupling is left out, which can move the gradients at and beside Tl. In our tests it moved some heavy elements' by next to nothing, and Bi's in Bi₂Se₃ by over half.", "We haven't compared a gradient at Tl with measurement, so the known error doesn't cover it.", "The remaining notes are on the crystal's structure and ground state.", "r²SCAN+rVV10 puts Cu's and Ag's filled d levels too high, so such a compound's gap is typically 1 to 2 eV too narrow, and can close."], "caution": "Some of these results are doubtful; see the notes after them.", "values": {"sites": {"Li": {"Vzz_1e21_V_per_m2": 0.033, "asymmetry": 0.01, "isotope": "7Li", "quadrupole_coupling_size_MHz": 0.032, "highest_NQR_line_MHz": 0.016}, "Tl": {"Vzz_1e21_V_per_m2": -6.76, "asymmetry": 0.74}, "Ag": {"Vzz_1e21_V_per_m2": 6.51, "asymmetry": 0.9}, "Cl1": {"Vzz_1e21_V_per_m2": 14.1, "asymmetry": 0.77, "Vzz_axis": "along c", "isotope": "35Cl", "quadrupole_coupling_size_MHz": 27.9, "highest_NQR_line_MHz": 15.2}, "Cl2": {"Vzz_1e21_V_per_m2": 11.3, "asymmetry": 0.38, "Vzz_axis": "towards a neighbouring Tl", "isotope": "35Cl", "quadrupole_coupling_size_MHz": 22.4, "highest_NQR_line_MHz": 11.5}, "Cl3": {"Vzz_1e21_V_per_m2": 12.0, "asymmetry": 0.98, "isotope": "35Cl", "quadrupole_coupling_size_MHz": 23.7, "highest_NQR_line_MHz": 13.6}}}, "structure": {"cell": {"a": 7.392, "b": 11.94, "c": 9.327, "beta": 109.28}, "sites": [["Li", "4e", 0, 0.2888, 0.25], ["Tl", "4a", 0, 0, 0], ["Ag", "4e", 0, 0.5727, 0.25], ["Cl", "4e", 0, 0.8986, 0.25], ["Cl", "8f", 0.1631, 0.4094, 0.4567], ["Cl", "8f", 0.1789, 0.1733, 0.1411]], "relaxed_in": "r²SCAN+rVV10", "starting_structure": "a calculated one from the Alexandria database"}, "ground_state": {"method": "r²SCAN+rVV10", "program": "dft", "energy_above_hull_meV_per_atom": 36, "magnetic_order": "none"}, "notes_on_the_results": {"notes": ["By Löwdin's projections, Cl1's p orbital along the axis of Vzz holds 1.62 electrons, and the two across it 1.88 each on average; Cl2's p orbital along the axis of Vzz holds 1.70 electrons, and the two across it 1.91 each on average; Cl3's p orbital along the axis of Vzz holds 1.68 electrons, and the two across it 1.91 each on average. These counts move charge from anions to cations, so they compare only between sites with like neighbours, and to about 0.03 electron. In our tests such counts followed large changes of a gradient, but not always those of about 10%.", "Where the asymmetry is near 1, Vzz's sign and axis say little."]}, "run_times": {"this_property": ["r²SCAN+rVV10 single point with electric field gradients (16 atoms, 100 k-points): 12 s on 16 vCPUs (Intel Xeon).", "r²SCAN+rVV10 single point (16 atoms, 100 k-points): 22 s on 16 vCPUs (Intel Xeon).", "Together these used 9.1 vCPU-minutes."]}}